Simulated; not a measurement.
{"material": "amorphous Al₅₅Si₃₀La₁₅ oxynitride with 26% N", "nominal_atomic_percent": {"Al": 22.36, "La": 6.1, "N": 15.43, "O": 43.92, "Si": 12.19}, "how_its_cells_were_made": "The learned potential PET-MAD-S 1.6 cooled 6 melts of about 98 atoms (starting temperature 3700 to 4200 K) at 82 to 92 K/ps, with its pressure corrected to DFT's, to 45% of their starting temperature, and then to 300 K in a few ps. VASP, in r²SCAN+rVV10 without spin, then relaxed each glass's atoms and volume at 0 K. Springs kept the hot anions from pairing. So fast a quench leaves more disorder than a real glass has, and the composition may really crystallise or unmix.", "cell": "Number 4 of 6. One cell's values scatter about the glass's.", "atoms_in_the_cell": {"Al": 24, "La": 6, "N": 16, "O": 45, "Si": 12}, "structure": {"method": "A learned potential's quench, last relaxed in r²SCAN+rVV10 by our DFT code.", "cubic_cell_side_angstrom": 10.744, "positions_angstrom": {"Al": [[10.59, 4.71, 5.6], [7.92, 5.28, 10.51], [4.3, 3.04, 5.44], [8.18, 3.47, 5.69], [9.98, 3.92, 8.57], [8.88, 8.31, 1.63], [9.69, 8.54, 7.06], [1.74, 7.91, 6.87], [6.78, 8.31, 5.71], [4.09, 9.18, 1.91], [9.98, 3.98, 0.8], [6.02, 5.46, 5.01], [8.69, 5.56, 3.18], [0.24, 9.33, 9.2], [0.98, 4.5, 2.99], [3.74, 0.19, 4.59], [4.52, 2.98, 8.07], [6.13, 1.37, 6.43], [7.38, 3.4, 2.63], [9.14, 0.74, 0.65], [0.73, 1.12, 10.47], [8.7, 0.19, 5.59], [1.24, 9.34, 1.32], [2.86, 5.66, 5.05]], "La": [[5.97, 10.51, 9.89], [1.34, 1.0, 6.81], [5.13, 6.68, 8.74], [0.86, 7.56, 3.83], [1.17, 6.39, 10.4], [6.67, 0.19, 2.96]], "N": [[10.0, 0.05, 9.83], [9.42, 10.38, 7.12], [9.88, 7.96, 8.8], [7.38, 4.42, 4.25], [0.89, 0.37, 1.46], [1.59, 8.87, 10.33], [0.67, 2.64, 3.09], [4.05, 10.05, 0.35], [5.47, 0.27, 7.63], [8.09, 7.3, 2.94], [8.38, 4.53, 1.57], [1.62, 4.77, 6.14], [10.38, 2.16, 8.09], [7.67, 6.27, 8.85], [10.36, 5.42, 3.92], [9.13, 4.74, 6.89]], "O": [[7.4, 9.83, 5.01], [5.06, 1.34, 4.98], [7.73, 1.7, 5.74], [2.49, 8.6, 2.34], [3.79, 9.2, 8.61], [6.51, 5.74, 6.66], [4.55, 10.18, 3.29], [6.01, 7.22, 4.48], [5.82, 8.56, 2.0], [7.49, 1.51, 0.3], [3.69, 4.57, 8.27], [8.57, 2.05, 2.94], [2.25, 6.66, 8.08], [3.38, 10.08, 6.09], [10.63, 8.26, 1.73], [4.41, 4.91, 5.36], [8.43, 10.06, 1.52], [7.79, 1.31, 8.56], [3.66, 3.18, 3.82], [8.46, 7.24, 0.28], [9.85, 3.04, 5.13], [3.8, 6.5, 0.12], [3.3, 2.38, 6.84], [5.73, 3.08, 6.73], [7.97, 3.72, 9.46], [4.08, 4.15, 1.3], [6.07, 5.38, 10.66], [0.15, 7.81, 6.04], [9.81, 4.99, 10.07], [2.15, 0.66, 4.06], [1.23, 9.44, 7.67], [3.11, 1.83, 1.81], [0.72, 4.78, 1.3], [5.82, 2.52, 2.37], [5.55, 2.47, 9.45], [7.12, 8.73, 9.31], [2.27, 5.62, 3.42], [5.41, 8.41, 6.8], [5.5, 6.02, 2.36], [2.15, 0.63, 9.44], [10.18, 2.29, 0.36], [10.0, 0.55, 4.45], [1.04, 4.47, 8.76], [2.7, 7.37, 5.49], [8.24, 7.55, 6.49]], "Si": [[10.01, 2.05, 3.81], [7.17, 2.38, 9.66], [4.19, 2.92, 2.34], [8.35, 7.69, 9.46], [2.15, 5.0, 7.72], [8.0, 6.0, 7.25], [2.89, 9.9, 9.9], [4.82, 5.54, 0.93], [4.52, 9.74, 7.21], [9.38, 0.82, 8.37], [6.42, 7.31, 2.84], [1.72, 1.35, 2.6]]}}, "density": {"method": "The volume that VASP's r²SCAN+rVV10 gave after the learned potential's quench.", "known_error": "It was 4% from the measured density (root mean square) in 45 oxide glasses and dense films.", "g_per_cm3": 3.7}, "thermal_conductivity": {"method": "Calculated by the harmonic theory of Allen and Feldman, in r²SCAN+rVV10 without spin, by our plane-wave PAW DFT code. That relaxed the cell's atoms again at its volume, to 0.003 eV/Å, and found its force constants by perturbation theory, at 500 eV and Γ. They were interpolated to 4×4×4 wavevectors, with the long-ranged forces of the Born charges. A mode's diffusivity sums its couplings to the others by the heat flux, and we gave that sum's delta function a Gaussian's standard deviation of 1.4 meV, which is four spacings of the lower half of the modes. The modes have Bose–Einstein statistics, and the structure is frozen at every temperature. Anharmonicity, the long free paths of sound waves, any electrons' heat and a film's interfaces are left out.", "known_error": "It usually reads low, and it failed its check on films. For about 55 bulk oxide glasses at room temperature, it gave a median 0.8 of the measured value, and 0.65 to 1.1 for eight in ten. About a quarter of those were measured as diffusivities, which we multiplied by our own heat capacities. For 19 oxide and nitride films the median was 0.8 too, but that range was 0.5 to 1.6, and it predicted the changes between one laboratory's films no better than assuming none. In–Zn and In–Ga–Zn oxides read 0.45 to 0.75, and no oxide of Hf or Zr could be checked. Other temperatures are nearly unchecked, and the cold values can be much lower still, as Si₃N₄'s was at 100 K.", "at_300_k_w_per_m_k": 0.974, "along_x_y_and_z_at_300_k_w_per_m_k": [1.05, 0.951, 0.922], "by_temperature_w_per_m_k": {"100 K": 0.401, "150 K": 0.61, "200 K": 0.769, "250 K": 0.887, "300 K": 0.974, "400 K": 1.09, "500 K": 1.16, "600 K": 1.2}}, "dielectric_response": {"method": "Perturbation theory in r²SCAN+rVV10 by our DFT code, on a shifted 2×2×2 mesh, with the ions' part from the harmonic modes at Γ. One soft mode can dominate that part in a cell.", "known_error": "These weren't themselves checked against measurements. In 356 oxide cells both constants were a median 2% above those of a method in VASP, whose static constant erred by about 25% against measured oxides. That one was 1.6 to 1.8 times too high for five of nine films with much La or Zr, and only 0.4 to 0.6 of the four highest measured constants, those of Nb₂O₅, SrTa₂O₆, LaLuO₃ and a bismuth borate.", "electronic_dielectric_constant": 3.36, "static_dielectric_constant": 11.0, "mean_born_charges_e": {"Al": 2.73, "La": 3.97, "N": -2.33, "O": -1.99, "Si": 3.13}}, "run_times": ["r²SCAN+rVV10 relaxation, perturbation theory with a field and Allen–Feldman sums in our DFT code (103 atoms): 454 s on 16 vCPUs (AMD EPYC)."]}